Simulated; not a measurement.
{"formula": "ZrI2", "space_group": "P-1", "property": "Bader charges", "method": {"name": "r²SCAN+rVV10, with Bader's analysis of the density", "program": "our DFT code", "known_error": "In our tests on over 100 crystals, our DFT code's and VASP's mean charges of an element differed by 0.01 e in the median, and by about 0.3 e at most, in perchlorates, where our DFT code's match a calculation with all the electrons."}, "notes": ["Sites are numbered by element in the order of the structure's list, and are given only where an element's atoms differ by 0.05 e or more.", "A Bader charge is not an oxidation state: in a salt it's usually smaller, and in an alloy it also counts how the atoms share the space.", "Our own script averages the atoms' charges, and gives any maximum of the density on a bond between two like atoms of a non-metal or metalloid to those atoms.", "The values leave out spin–orbit coupling.", "The remaining notes are on the crystal's structure and ground state.", "Without a U, the gap in r²SCAN+rVV10 of a compound with moments on an open d shell can be several times too narrow.", "r²SCAN+rVV10 can choose the wrong magnetic order, or give one to a crystal that really has none."], "caution": "The crystal's structure or ground state is in some doubt; see the notes after the results.", "values": {"mean_charges_e": {"Zr": 1.18, "I": -0.59}, "charges_of_unlike_sites_e": {"Zr1": 1.1, "Zr2": 1.25, "Zr3": 1.2, "I1": -0.59, "I2": -0.56, "I3": -0.63, "I4": -0.62, "I5": -0.56, "I6": -0.57}, "mean_basin_volumes_Å3": {"Zr": 18.3, "I": 42.6}}, "structure": {"cell": {"a": 9.008, "b": 9.078, "c": 9.195, "alpha": 107.22, "beta": 107.54, "gamma": 107.25}, "sites": [["Zr", "2i", 0.0258, 0.078, 0.2358], ["Zr", "2i", 0.099, 0.2939, 0.0335], ["Zr", "2i", 0.2958, 0.0324, 0.0966], ["I", "2i", 0.0769, 0.224, 0.6982], ["I", "2i", 0.144, 0.4455, 0.3738], ["I", "2i", 0.2337, 0.685, 0.0796], ["I", "2i", 0.3082, 0.9218, 0.769], ["I", "2i", 0.3745, 0.1466, 0.4476], ["I", "2i", 0.4634, 0.3831, 0.1543]], "relaxed_in": "r²SCAN+rVV10", "starting_structure": "a calculated one from the Materials Project"}, "ground_state": {"method": "r²SCAN+rVV10", "program": "our DFT code", "energy_above_hull_meV_per_atom": 59, "magnetic_order": "antiferromagnetic", "kind_of_order_is_decided_in_this_method": false}, "notes_on_the_results": {"notes": ["The remaining notes are on the crystal's structure and ground state.", "The crystal's relaxation began in space group R-3 with 18 atoms in the primitive cell, and didn't keep that symmetry.", "The crystal lies 59 meV per atom above another structure of this formula, a measured one (COD 1537359) in space group P2_1/m.", "Against the structure on which the magnetic orders were first compared, the lowest one's relaxation strains the crystal by up to 1.7% and shifts atoms by up to 0.34 Å."]}, "run_times": {"this_property": ["Our DFT code, r²SCAN+rVV10 single point with Bader charges (18 atoms, 4×4×4 k-mesh, spin-polarised): 9.3 min on 16 vCPUs (Intel Xeon)."]}}